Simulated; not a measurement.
{"formula": "Ti2Co2Ga", "space_group": "P4/mbm", "property": "magnetic ground state among collinear orders", "method": {"name": "r²SCAN", "program": "dft", "known_error": "On metals of V to Ni other than oxides and halides in our tests, it told rightly whether a magnet has a net moment or is an antiferromagnet in 82 of 96, made strong magnets' net moments 14% too large on average, and gave moments to 13 of 22 that have no magnetic order. Its competing phases and elements may have used any of our builds. Put on one zero, their energies agreed within 0.13 meV per atom in nine of ten, but about one magnetic run in fifty ended in another state."}, "notes": ["The moments are spins alone, and a site's is that within a sphere whose radius is about 0.4 of its atom's shortest bond.", "r²SCAN puts the magnetic metals Cr, Fe and Co too low in energy beside many of their compounds, so one that has been made can seem unstable, most of all where that element is among its competing phases.", "Plain r²SCAN's moments in the antiferromagnetic metals that we tested were about right where the measured ones are large, but 1 to 2 μB too high where those are about 2 μB or less. Plain r²SCAN also gives moments, small or large, to many metals that have no magnetic order."], "caution": "Some of these results are doubtful; see the notes after them.", "structure": {"cell": {"a": 6.755, "c": 2.965}, "sites": [["Ti", "4g", 0.1678, 0.6678, 0], ["Co", "4h", 0.3682, 0.8682, 0.5], ["Ga", "2b", 0, 0, 0.5]], "relaxed_in": "r²SCAN", "starting_structure": "a calculated one from the Alexandria database"}, "values": {"magnetic_order": "antiferromagnetic", "kind_of_order_is_decided_in_this_method": true, "net_moment_μB_per_formula_unit": 0.0, "site_moments_μB": {"Co": [0.81, -0.81]}, "list_of_orders": [{"order": "the ground state's order (spins opposed in none of the Co–Co pairs at 2.52 Å, all at 3.74 Å and none at 5.28 Å)", "energy_meV_per_magnetic_atom": -14.2}, {"order": "spins opposed in all of the Co–Co pairs at 2.52 Å, half at 3.74 Å and none at 5.28 Å", "energy_meV_per_magnetic_atom": -7.6}, {"order": "spins opposed in all of the Co–Ti pairs at 2.41 Å, half of the Co–Co pairs at 2.52 Å, half at 3.74 Å and half at 5.28 Å (0.6 μB on Co)", "energy_meV_per_magnetic_atom": -6.3}, {"order": "parallel spins (0.2 μB on Ti and 0.5 μB on Co)", "energy_meV_per_magnetic_atom": 0}]}, "ground_state": {"method": "r²SCAN", "program": "dft", "energy_above_hull_meV_per_atom": 153}, "notes_on_the_results": {"notes": ["By their coarse meshes of k-points, the list's energies can be several meV off.", "Spins are parallel out to 2.96 Å, and opposed in all of the Co–Co pairs at 3.74 Å and in none at 3.89 Å. The spins form (100) layers 1.6 to 1.8 Å apart, two up and two down.", "This is the lowest state found from 12 collinear starts. The list's distances and energies, per Co, are from rougher runs with fewer k-points, on the structure relaxed from parallel spins. With the two compared states relaxed and with the full k-points, this state lies 16.3 meV per Co below parallel spins. The list leaves out further states, from −6.0 up."]}}